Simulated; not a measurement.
{"formula": "ZnGeSe2", "space_group": "P3m1", "property": "Bader charges", "method": {"name": "r²SCAN+rVV10, with Bader's analysis of the density", "program": "our DFT code", "known_error": "In our tests on over 100 crystals, our DFT code's and VASP's mean charges of an element differed by 0.01 e in the median, and by about 0.3 e at most, in perchlorates, where our DFT code's match a calculation with all the electrons."}, "notes": ["Sites are numbered by element in the order of the structure's list, and are given only where an element's atoms differ by 0.05 e or more.", "A Bader charge is not an oxidation state: in a salt it's usually smaller, and in an alloy it also counts how the atoms share the space.", "Our own script averages the atoms' charges, and gives any maximum of the density on a bond between two like atoms of a non-metal or metalloid to those atoms.", "The remaining notes are on the crystal's structure and ground state.", "The gap in r²SCAN+rVV10 is typically 20 to 30% too narrow, by our tests."], "structure": {"cell": {"a": 3.956, "c": 6.824}, "sites": [["Zn", "1a", 0, 0, 0], ["Ge", "1b", "1/3", "2/3", 0.4452], ["Se", "1a", 0, 0, 0.6378], ["Se", "1c", "2/3", "1/3", 0.1261]], "relaxed_in": "r²SCAN+rVV10", "starting_structure": "a calculated one from the Alexandria database"}, "values": {"mean_charges_e": {"Zn": 0.81, "Ge": 0.75, "Se": -0.78}, "charges_of_unlike_sites_e": {"Se1": -0.73, "Se2": -0.83}, "mean_basin_volumes_Å3": {"Zn": 14.5, "Ge": 19.0, "Se": 29.5}}, "ground_state": {"method": "r²SCAN+rVV10", "program": "our DFT code", "energy_above_hull_meV_per_atom": 82, "magnetic_order": "none"}, "run_times": {"this_property": ["Our DFT code, r²SCAN+rVV10 single point with Bader charges (4 atoms, 450 k-points): 16 s on 4 vCPUs (AMD EPYC)."]}}